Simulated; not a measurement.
{"formula": "CdO", "space_group": "Fm-3m", "property": "elastic stiffness", "method": {"name": "r²SCAN, from the stresses under strains of about 2% with the atoms relaxed, at 0 K", "program": "dft", "known_error": "In our tests of r²SCAN on semiconductors and insulators without moments, the bulk modulus was typically 6% from the measured one (167 crystals), and the shear modulus 4%, mostly too high (57)."}, "notes": ["The constants are the independent ones, in Voigt's notation.", "The first three moduli are a polycrystal's, as Hill's means of Reuss's and Voigt's bounds, and they give the sound speeds and the Debye temperature. The hydrostatic bulk modulus is a single crystal's, in the limit of zero pressure. The minimum conductivity is Cahill's estimate of what vibrations alone would carry in the same solid fully disordered, at high temperature, and isn't the crystal's.", "An elastically stable crystal can still have unstable vibrations.", "The remaining notes are on the crystal's structure and ground state.", "The gap of an oxide of Zn, Cd, In or tetravalent Sn in r²SCAN is often half the real one."], "caution": "The crystal's structure or ground state is in some doubt; see the notes after the results.", "structure": {"cell": {"a": 4.706}, "sites": [["Cd", "4a", 0, 0, 0], ["O", "4b", 0.5, 0.5, 0.5]], "relaxed_in": "r²SCAN", "starting_structure": "a measured one from the Crystallography Open Database"}, "values": {"bulk_modulus_GPa": 149, "shear_modulus_GPa": 53.5, "young_modulus_GPa": 143, "poisson_ratio": 0.34, "elastically_stable": true, "elastic_constants_GPa": {"C11": 223, "C12": 113, "C44": 52.5}, "density_g_per_cm3": 8.18, "hydrostatic_bulk_modulus_GPa": 149, "bulk_modulus_bounds_GPa": [149, 149], "shear_modulus_bounds_GPa": [53.5, 53.5], "universal_anisotropy_index": 0.0, "bulk_over_shear_modulus": 2.79, "young_moduli_along_x_y_z_GPa": [147, 147, 147], "linear_compressibilities_along_x_y_z_per_TPa": [2.23, 2.23, 2.23], "longitudinal_sound_speed_km_per_s": 5.19, "transverse_sound_speed_km_per_s": 2.56, "mean_sound_speed_km_per_s": 2.87, "debye_temperature_K": 363, "minimum_lattice_thermal_conductivity_W_per_m_K": 1.0}, "measured": ["The measured bulk modulus is 150 GPa, by high-pressure x-ray diffraction (quoted by Liu et al., Journal of Applied Physics, 2006).", "Crystals usually soften as they warm, so a modulus that is measured at room temperature tends to lie below the true one at 0 K.", "Measured: Debye temperature 255 K (NaCl structure, diffraction, neutral-atom scattering factors, X-ray Debye-Waller factors).", "Measured: Debye temperature 255 K (NaCl type, 298 K, diffraction, X-ray Debye-Waller factors).", "Measured: bulk modulus 140 GPa.", "Measured: bulk modulus 148 GPa (monteponite, isothermal).", "Measured: density 8.15 g/cm³ (293 K, crystalline).", "Measured: density 8.2386 g/cm³ (rock salt, 300 K, X-ray density).", "Measured: density 8.15 g/cm³ (rock-salt)."], "ground_state": {"method": "r²SCAN", "program": "dft", "energy_above_hull_meV_per_atom": 0, "magnetic_order": "none"}, "notes_on_the_results": {"notes": ["The remaining notes are on the crystal's structure and ground state.", "Learned potentials relaxed some other structures of this formula and put them higher, and DFT didn't calculate them, so one may still be lower."]}, "run_times": {"this_property": ["r²SCAN relaxation in a fixed cell for the elastic constants, 2 runs (2 atoms, 25×25×25 k-mesh, 1 step): 13 to 23 s each on 16 vCPUs (Intel Xeon)."]}}